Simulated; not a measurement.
{"formula": "Rb2RaU2O7", "space_group": "I4/mmm", "property": "electric field gradients and quadrupole couplings", "method": {"name": "r²SCAN+U (U = 1 eV on uranium)", "program": "dft", "known_error": "In our tests on 74 crystals, none a known magnet or with a U, 83 quadrupole couplings lay typically 10% from the measured ones, but small ones can be far off, and in four salts with nearly degenerate d orbitals Fe's Mössbauer splittings were mostly 1.6 to 3 times too large."}, "notes": ["The gradients are for atoms at rest. Vzz is the tensor's principal value of largest size. A coupling is the size of eQVzz/h, for the isotope's tabulated quadrupole moment Q (Stone, IAEA, INDC(NDS)-0833, 2021). A site's number counts its element's sites in the structure's order.", "Spin–orbit coupling is left out, which can move the gradients at and beside U. In our tests it moved some heavy elements' by next to nothing, and Bi's in Bi₂Se₃ by over half.", "We haven't compared a gradient at Ra with measurement, so the known error doesn't cover it.", "The gradients are those of the magnetic state, whose order, uneven filling of the orbitals or slight distortion can give a site a gradient or an asymmetry that the structure's symmetry forbids. Where it makes a site's atoms differ, the largest is given. An NQR line leaves out the hyperfine field of that order, which would split it.", "The remaining notes are on the crystal's structure and ground state.", "Nearly all the compounds of Ra from which the hull is built are copies of like elements' compounds, so a missing competing phase is likelier than usual.", "The ground state's moments on uranium are the spins alone, without the orbital moments that spin–orbit coupling brings. The real moments on uranium, and their order, may be quite different, or they may vanish.", "In our tests on UO₂, CeO₂ and CeF₃, the gap in r²SCAN+U was about 1 to 3 eV too narrow (against the measured gaps in Chen and Kaltsoyannis, J. Phys. Chem. C 126, 11426, 2022; Lukens et al., Chemical Science, 2023; and Itoh et al., Journal of Luminescence, 2009).", "With spin–orbit coupling a gap in r²SCAN+U is usually too narrow, so it needn't be nearer the real one than the gap without.", "r²SCAN+U can choose the wrong magnetic order, or give one to a crystal that really has none."], "caution": "The crystal's structure or ground state is in some doubt; see the notes after the results.", "structure": {"cell": {"a": 4.405, "c": 22.892}, "sites": [["Rb", "4e", 0, 0, 0.1926], ["Ra", "2a", 0, 0, 0], ["U", "4e", 0, 0, 0.4029], ["O", "2b", 0, 0, 0.5], ["O", "4e", 0, 0, 0.3168], ["O", "8g", 0, 0.5, 0.0891]], "relaxed_in": "r²SCAN+U (U = 1 eV on uranium)", "starting_structure": "a guess, made by putting other elements into another crystal's structure, with its cell estimated from like compounds, by learned potentials and a fit to DFT's volumes"}, "values": {"sites": {"Rb": {"Vzz_1e21_V_per_m2": -1.46, "asymmetry": 0.0, "Vzz_axis": "along c (towards a neighbouring O)", "isotope": "87Rb", "quadrupole_coupling_size_MHz": 4.72, "highest_NQR_line_MHz": 2.36}, "Ra": {"Vzz_1e21_V_per_m2": -3.6, "asymmetry": 0.0}, "U": {"Vzz_1e21_V_per_m2": null}, "O1": {"Vzz_1e21_V_per_m2": 2.02, "asymmetry": 0.0, "isotope": "17O", "quadrupole_coupling_size_MHz": 1.25, "highest_NQR_line_MHz": 0.375}, "O2": {"Vzz_1e21_V_per_m2": -0.49, "asymmetry": 0.0, "isotope": "17O", "quadrupole_coupling_size_MHz": 0.305, "highest_NQR_line_MHz": 0.091}, "O3": {"Vzz_1e21_V_per_m2": -0.85, "asymmetry": 0.16, "isotope": "17O", "quadrupole_coupling_size_MHz": 0.525, "highest_NQR_line_MHz": 0.157}}}, "ground_state": {"method": "r²SCAN+U", "program": "dft", "energy_above_hull_meV_per_atom": 0, "magnetic_order": "antiferromagnetic"}, "notes_on_the_results": {"notes": ["In 10²¹ V/m², Vzz comes out as +4.26 (asymmetry 0.00) at U. That isn't given as a value, since the f shell may be partly filled, and this calculation can't be relied on for which of its orbitals are filled.", "The remaining notes are on the crystal's structure and ground state.", "The electrons with a U may settle in several states, and this is the lowest that a search found in this cell."]}, "run_times": {"this_property": ["r²SCAN+U single point with electric field gradients (24 atoms, 100 k-points, spin-polarised): 46 s on 16 vCPUs (Intel Xeon)."]}}